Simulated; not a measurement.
{"material": "amorphous B₆₇Si₃₃ oxide", "nominal_atomic_percent": {"B": 25.14, "O": 62.48, "Si": 12.38}, "how_its_cells_were_made": "The learned potential PET-MAD-S 1.6 cooled 6 melts of about 100 atoms (starting temperature 3700 to 4500 K) at 100 to 120 K/ps, with its pressure corrected to DFT's, to 45% of their starting temperature, and then to 300 K in a few ps. VASP, in r²SCAN+rVV10 without spin, then relaxed each glass's atoms and volume at 0 K. Springs kept the hot anions from pairing. So fast a quench leaves more disorder than a real glass has, and the composition may really crystallise or unmix.", "caution": "Some of these results are doubtful; see the notes after them.", "cells": 6, "density": {"method": "The volume that VASP's r²SCAN+rVV10 gave after the learned potential's quench.", "known_error": "It was 4% from the measured density (root mean square) in 45 oxide glasses and dense films.", "g_per_cm3": 1.9}, "thermal_conductivity": {"method": "Calculated by the harmonic theory of Allen and Feldman, in r²SCAN+rVV10 without spin, by our plane-wave PAW DFT code. That relaxed each cell's atoms again at its volume, to 0.003 eV/Å, and found its force constants by perturbation theory, at 500 eV and Γ. They were interpolated to 4×4×4 wavevectors, with the long-ranged forces of the Born charges. A mode's diffusivity sums its couplings to the others by the heat flux, and we gave that sum's delta function a Gaussian's standard deviation of 1.9 to 2 meV, which is four spacings of the lower half of the modes. The modes have Bose–Einstein statistics, and the structure is frozen at every temperature. Anharmonicity, the long free paths of sound waves, any electrons' heat and a film's interfaces are left out.", "known_error": "It usually reads low, and it failed its check on films. For about 55 bulk oxide glasses at room temperature, it gave a median 0.8 of the measured value, and 0.65 to 1.1 for eight in ten. About a quarter of those were measured as diffusivities, which we multiplied by our own heat capacities. For 19 oxide and nitride films the median was 0.8 too, but that range was 0.5 to 1.6, and it predicted the changes between one laboratory's films no better than assuming none. In–Zn and In–Ga–Zn oxides read 0.45 to 0.75, and no oxide of Hf or Zr could be checked. Other temperatures are nearly unchecked, and the cold values can be much lower still, as Si₃N₄'s was at 100 K.", "numerical_tests": "In tests on three to fourteen oxide cells each, other k-points, a higher cutoff or HSE06 moved the value at 300 K by under 2%. Twice the atoms moved Al₂O₃'s by 2%, and SiO₂'s by −1 ± 8%. VASP's force constants, with our own sum, agreed within 3% in two cells.", "cautions": ["Some of these results are doubtful; see the notes after them."], "at_300_k_w_per_m_k": 0.613, "its_standard_error_over_the_cells": 0.01, "by_cell_at_300_k_w_per_m_k": {"1": 0.575, "2": 0.605, "3": 0.66, "4": 0.6, "5": 0.607, "6": 0.633}, "thermal_diffusivity_at_300_k_mm2_per_s": 0.392, "by_temperature_w_per_m_k": {"100 K": 0.299, "150 K": 0.405, "200 K": 0.489, "250 K": 0.557, "300 K": 0.613, "400 K": 0.702, "500 K": 0.766, "600 K": 0.813}, "notes_on_the_results": {"cautions": ["In cell 6, some interpolated modes away from Γ are imaginary, and are left out."]}}, "minimum_thermal_conductivity": {"method": "Cahill and Pohl's formula, for comparison, with the speeds of sound from Voigt's averages of VASP's r²SCAN+rVV10 elastic constants. For those a learned potential proposed how the ions follow a strain.", "known_error": "For about 75 oxides and nitrides, the value at 300 K was a median 1.0 times the measured one, and 0.7 to 1.6 for eight in ten. Such cells' Young's moduli average about a fifth under the measured ones, so the speeds are probably a tenth low.", "longitudinal_and_transverse_speeds_km_per_s": [4.05, 2.41], "at_300_k_w_per_m_k": 0.79, "at_high_temperature_w_per_m_k": 0.84}, "thermodynamics": {"method": "Our harmonic sums over the same r²SCAN+rVV10 modes of our DFT code, at constant volume.", "known_error": "They weren't checked against measurements. They leave out anharmonicity, expansion, the glass transition and the configurational entropy.", "heat_capacity_j_per_g_k": {"100 K": 0.323, "150 K": 0.47, "200 K": 0.602, "250 K": 0.719, "300 K": 0.823, "400 K": 0.993, "500 K": 1.12, "600 K": 1.21}, "vibrational_entropy_at_300_k_j_per_k_and_mole_of_atoms": 14.0, "zero_point_energy_mev_per_atom": 121.0}, "vibrations": {"method": "Our sums over the same harmonic r²SCAN+rVV10 modes and Allen–Feldman diffusivities of our DFT code, with the cells pooled. A participation ratio is 1 where all atoms share a mode's energy equally.", "known_error": "They weren't checked against measurements. In four cells of various glasses, VASP's wavenumbers agreed within about 5 cm⁻¹ (root mean square). So small a cell describes the lowest band poorly, and overstates a localised mode's participation ratio.", "columns": ["per cent of the modes", "their mean diffusivity in mm²/s", "per cent of the conductivity at 300 K", "their mean participation ratio at Γ", "per cent of the infrared intensity at Γ, by the Born charges of every cell"], "by_wavenumber_per_cm": {"0 to 100": [8.7, 0.598, 24.6, 0.42, 0.0], "100 to 200": [10.8, 0.426, 21.1, 0.37, 0.1], "200 to 300": [8.1, 0.418, 14.3, 0.38, 0.3], "300 to 400": [8.5, 0.406, 13.1, 0.41, 1.4], "400 to 500": [8.1, 0.357, 9.5, 0.4, 3.1], "500 to 600": [6.7, 0.258, 4.8, 0.36, 2.6], "600 to 700": [9.3, 0.22, 4.6, 0.25, 3.8], "700 to 800": [5.9, 0.317, 3.4, 0.32, 2.5], "800 to 900": [4.1, 0.25, 1.5, 0.29, 2.8], "900 to 1000": [4.2, 0.168, 0.8, 0.2, 4.4], "1000 to 1100": [4.7, 0.168, 0.6, 0.17, 10.9], "1100 to 1200": [4.1, 0.173, 0.4, 0.17, 10.0], "1200 to 1300": [2.5, 0.135, 0.1, 0.15, 15.4], "1300 to 1400": [7.2, 0.303, 0.7, 0.21, 31.2], "1400 to 1500": [5.6, 0.415, 0.5, 0.23, 9.9], "1500 to 1600": [1.2, 0.302, 0.1, 0.18, 1.3], "1600 to 1700": [0.1, 0.002, 0.0, 0.03, 0.0], "2000 to 2100": [0.2, 0.015, 0.0, 0.03, 0.5]}}, "dielectric_response": {"method": "Perturbation theory in r²SCAN+rVV10 by our DFT code, on a shifted 2×2×2 mesh, with the ions' part from the harmonic modes at Γ. One soft mode can dominate that part in a cell, so these are medians over every cell.", "known_error": "These weren't themselves checked against measurements. In 356 oxide cells both constants were a median 2% above those of a method in VASP, whose static constant erred by about 25% against measured oxides. That one was 1.6 to 1.8 times too high for five of nine films with much La or Zr, and only 0.4 to 0.6 of the four highest measured constants, those of Nb₂O₅, SrTa₂O₆, LaLuO₃ and a bismuth borate.", "electronic_dielectric_constant": 2.07, "static_dielectric_constant": 3.36, "mean_born_charges_e": {"B": 2.19, "O": -1.53, "Si": 3.22}}, "notes_on_the_results": {"caution": ["In these cells, as last relaxed in r²SCAN+rVV10 by our DFT code, boron has only two neighbours within 2 Å at 3 of 150 sites. The learned potential's fast quench often leaves such atoms, which a real glass needn't have. In r²SCAN+rVV10, cells with them typically have a harmonic mode at 1,800 to 2,100 cm⁻¹, which cells without them lack."]}, "run_times": ["r²SCAN+rVV10 relaxation, perturbation theory with a field and Allen–Feldman sums in our DFT code, 6 runs (96 to 104 atoms): 342 to 476 s each on 16 vCPUs (AMD EPYC, Intel Xeon)."]}